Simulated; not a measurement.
{"formula": "Ca2Ti3O8", "space_group": "C2/m", "property": "pair of antisites", "of": {"defect": "Ca and Ti on each other's sites", "charge": 0}, "method": {"name": "r²SCAN supercell, relaxed in a fixed cell", "program": "dft", "known_error": "It wasn't checked against measurement; in our tests larger cells changed it by up to 0.52 eV, and may change it by more where the two atoms aren't neighbours or leave their sites."}, "notes": ["Two nearby atoms of unlike elements, from among Ca and Ti, were exchanged in a supercell of 78 atoms that repeats every 10.1 Å, and all atoms were relaxed in the fixed cell.", "Only the neutral defect was calculated, though in a crystal with a gap a charged one may cost less.", "An element's sites are numbered in the order in which the structure lists them.", "The remaining notes are on the crystal's structure and ground state.", "In a wide-gap oxide of Ti, V, Nb, Ta, Mo or W, the gap in r²SCAN is typically 0 to 15% below the measured edge of absorption, by our tests."], "structure": {"cell": {"a": 11.134, "b": 6.07, "c": 5.05, "beta": 110.51}, "sites": [["Ca", "4i", 0.2747, 0, 0.8382], ["Ti", "2a", 0, 0, 0], ["Ti", "4h", 0, 0.2662, 0.5], ["O", "4i", 0.0994, 0, 0.4054], ["O", "4i", 0.3965, 0, 0.548], ["O", "8j", 0.1037, 0.2201, 0.8933]], "relaxed_in": "r²SCAN", "starting_structure": "a calculated one from the Materials Project"}, "values": {"energy_to_exchange_two_nearby_atoms_eV": 2.45}, "ground_state": {"method": "r²SCAN", "program": "dft", "energy_above_hull_meV_per_atom": 9, "magnetic_order": "none"}, "notes_on_the_results": {"notes": ["The cheapest pair is Ca–Ti2 (3.77 Å), whose exchange takes 2.45 eV.", "The mean distance to the atoms that were nearest to each site goes from 2.35 to 2.13 Å with Ti on Ca's site (6 O, which end at 1.82 to 2.58 Å) and from 1.98 to 2.27 Å with Ca on Ti2's site (6 O, which end at 2.21 to 2.40 Å). Those atoms are each site's nearest before the swap, and needn't be so afterwards. The distances that shorten by 0.4 Å or more, to under 3.6 Å, are 3 O–Ti from 2.30 to 1.85 Å, 1 O–O from 3.29 to 2.67 Å, 1 O–O from 3.29 to 2.87 Å, 1 O–O from 3.40 to 2.88 Å and 1 O–O from 4.41 to 3.53 Å.", "The crystal's gap in r²SCAN is 3.24 eV, and the swap leaves no level deep in it, and no free electrons or holes.", "A learned potential (PET-OMat) gave DFT its first guesses, and found no other low minimum by pushing the atoms around this pair, leaving aside any in which it goes back. Also relaxed: Ca–Ti2 (3.69 Å), 0.03 eV higher; Ca–Ti2 (3.35 Å) from its first guess, 0.21 eV higher; Ca–Ti2 (3.35 Å) from a pushed guess, 0.30 eV higher; Ca–Ti1 (3.43 Å), 0.69 eV higher; Ca–Ti1 (3.84 Å), 0.70 eV higher."]}, "run_times": {"this_property": ["The learned potential PET-OMat, relaxations of a supercell with an antisite pair (78 atoms, 5 defect positions): 83 s on 16 vCPUs (AMD EPYC).", "r²SCAN relaxation in a fixed cell, 7 runs (78 atoms, 6 k-points): from 22 s (5 steps) to 37 s (8 steps) on 16 vCPUs (AMD EPYC), summing to 3.3 min.", "r²SCAN single point, 14 runs (78 atoms): from 28 s (6 k-points, spin-polarised) to 54 s (3×3×3 k-mesh) on 16 vCPUs (AMD EPYC), summing to 8.4 min.", "r²SCAN single point, 2 runs (13 atoms): 6 s (36 k-points) and 9 s (162 k-points) on 4 vCPUs (Intel Xeon).", "Together these used 3.5 vCPU-hours.", "Its runs, timed or not, include those on the perfect crystal."]}}